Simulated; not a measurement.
{"property": "migration barrier of a dopant or an impurity", "host": "Y2O3", "host_structure": "bixbyite", "guest": "Co", "defect": "interstitial Co", "charge": 1, "unpaired_electrons": 2, "choice_of_charge": "A rough first look in r²SCAN tried the charges +3, +2, +1 and 0. This one was taken as the lowest of those over part of the gap. It needn't be the stable one at a given Fermi level.", "definition": "The highest point of the lowest path that was found on which the guest can travel without end in at least one direction, counted from the defect's lowest form (a form is a relaxed local minimum), at a fixed charge and spin. As for diffusion in equilibrium, the path needn't pass through that form, though a guest that starts there has to get out of it first. The guest may take a host atom's site while that atom stays beside it (within 3.3 Å for the lowest form, unless the path has a lower one, and about 4.7 Å on the way, or 0.3 Å more in the larger cell). It leaves out the energy to form the defect, and any trapping at others.", "method": "Plane-wave PAW DFT in our DFT code, on the host's r²SCAN lattice, with the supercell fixed and all atoms free. Forms were relaxed from many starts and joined by climbing-image elastic bands, in r²SCAN at 420 eV, in 80 sites with one mean-value k-point. The search then went on from its low forms and hops in 320 sites with the Γ point. In all it took 95 relaxations and 42 bands in r²SCAN. r²SCAN's barrier is from single points on the deciding structures, at 520 eV with one mean-value k-point. HSE06's adds to each of those the change from r²SCAN to HSE06 in the 80-site cell, where both relaxed the forms and the bands. HSE06 had no search of its own. The number of unpaired electrons was held, and a path on which it changes could be lower. A charged cell has a uniform background, and no correction, which would nearly cancel in a barrier. There is no zero-point, thermal, spin–orbit or added dispersion term.", "known_errors": "Against measured barriers of interstitials, r²SCAN missed 13 in covalent semiconductors, mostly silicon, by 0.11 eV on average (at worst 0.75 too low); 5 of H, Li and He in TiO₂, SnO₂ and In₂O₃ by 0.42 eV on average (at worst 1.15 too low); and 10 loosely measured ones, most in nitrides, by 0.43 eV on average (at worst 1.15 too low). HSE06 did about as well. None was of a halogen or in HfO₂, ZrO₂ or Al₂O₃, and a measured barrier can include trapping or be along a harder direction. The search can miss a lower form or path. A second one, with other random starts and twice the effort, moved 3 of 97 barriers by over 0.1 eV. VASP, on the same structures, came within 0.02 eV of 18 r²SCAN barriers of closed-shell defects in hosts with a gap, on average, and 0.11 at worst.", "migration_barrier_eV": {"r2SCAN": 1.05, "HSE06": 1.13}, "r2SCAN_barrier_is_for_travel": "in all three dimensions", "directions": {"about": "These are r²SCAN's as relaxed, and those by extent count from form A. Directions and planes are in the conventional cell, and stand for their equivalents, which together may span more dimensions than one path does. All but the lowest had a lighter search, and so are upper bounds.", "r2SCAN_barriers_by_extent_of_travel_eV": {"in all three dimensions": 1.05}}, "path": {"about": "Structures and energies here are r²SCAN's as relaxed, before the final single points, and energies count from form A. A letter stands for all of a form's copies by symmetry, and a hop may be taken either way. Up to five of the lowest forms are listed, with those on the path. Other atoms than those named may lie well off their sites.", "forms": {"A": {"r2SCAN_energy_eV": 0.0, "is": "Co between the sites. Nearest to the guest are 6 O at 2.26 Å and at least 6 Y at 2.78 Å."}, "B": {"r2SCAN_energy_eV": 0.39, "is": "Co between the sites. Nearest to the guest are 3 O at 1.91 to 2.00 Å."}, "C": {"r2SCAN_energy_eV": 0.66, "is": "Co between the sites. Nearest to the guest are 3 O at 2.21 to 2.22 Å, 3 O at 2.43 Å and 4 Y at 2.55 to 2.69 Å."}}, "hops": [{"hop": 1, "between": ["C", "B"], "largest_moves": "Co by 1.8 Å", "r2SCAN_energies_along_it_eV": [0.66, 0.83, 1.05, 0.65, 0.39], "is_the_highest": true, "its_moments_or_occupations_change_on_the_way": true}, {"hop": 2, "between": ["B", "B"], "largest_moves": "Co by 0.7 Å", "r2SCAN_energies_along_it_eV": [0.39, 0.43, 0.48, 0.43, 0.39]}], "a_sequence_of_hops_that_repeats": [1, 1, 2], "at_the_highest_saddle": "Nearest to the guest are 3 O at 1.92 to 2.05 Å.", "r2SCAN_top_of_the_lowest_path_found_that_passes_through_A_as_relaxed_eV": 1.48}, "r2SCAN_as_relaxed_by_sites_in_the_supercell_eV": {"80": 1.09, "320": 1.05, "80, for the larger cell's form and saddle": 1.09}, "structures": {"about": "The cells are the host's r²SCAN ones. The atoms are those within 4.5 Å of the guest, in Å from it, as r²SCAN relaxed them. The saddle needn't lie beside the lowest form.", "space_group": "Ia-3 (206)", "conventional_cell_ang": [[10.609, 0.0, 0.0], [0.0, 10.609, 0.0], [0.0, 0.0, 10.609]], "supercell_ang": [[-10.609, 10.609, 10.609], [10.609, -10.609, 10.609], [10.609, 10.609, -10.609]], "lowest_form": ["Co 0.00 0.00 0.00", "O -1.10 1.52 -1.25", "O -1.52 -1.25 -1.10", "O -1.25 1.10 1.52", "O 1.25 -1.11 -1.52", "O 1.52 1.25 1.11", "O 1.11 -1.52 1.25", "Y -2.76 0.33 -0.01", "Y 0.00 2.76 0.33", "Y 0.01 -2.76 -0.33", "Y -0.33 -0.01 -2.76", "Y 0.33 0.01 2.76", "Y 2.76 -0.33 0.01", "O -3.72 -1.29 1.16", "O -1.16 -3.72 1.29", "O -1.28 -1.16 3.72", "O 1.16 3.72 -1.29", "O 1.29 1.16 -3.72", "O 3.72 1.29 -1.16"], "highest_saddle": ["Co 0.00 0.00 0.00", "O -0.41 0.68 -1.75", "O -0.26 -1.83 0.63", "O 1.95 0.18 0.61", "Y -2.06 -1.07 -0.98", "Y 1.39 2.00 -0.86", "Y 0.96 -0.90 2.41", "O -2.76 0.44 0.64", "O -0.31 2.97 0.23", "O -0.69 0.50 3.07", "Y -1.70 2.10 1.84", "O -0.71 -2.25 -2.30", "Y 0.91 -0.83 -3.06", "O 2.52 0.58 -2.27", "Y 0.57 -3.50 -0.78", "O 2.17 -2.32 -1.81", "Y 3.55 -0.85 -0.78", "O -3.31 0.22 -2.22", "O -3.18 -2.44 0.31", "Y -1.74 -3.15 1.91", "O 2.57 3.10 0.69", "Y -1.76 1.48 -3.44", "O 2.20 0.63 3.52", "O -0.35 -2.37 3.53", "Y 3.56 1.47 1.91"]}, "warnings_in_any_run_including_those_set_aside": {"cutoff_below_recommended": "The cutoff of 420 eV is below the recommended 500 eV.", "changed_orbitals": "An atom's p, d or f electrons moved to other orbitals or atoms between two SCF runs.", "neb_electronic_states": "The barrier may be based on energies from two different electronic states.", "band_order_not_read": "Two electronic states cross at the path's highest point.", "lost_moment": "An atom or the cell lost its initial magnetic moment.", "changed_spin": "The magnetic moment of an atom or the cell changed by 0.2 Bohr magnetons between two SCF runs.", "neb_end_point": "The last end point is at least 0.338 eV higher than another geometry on the same side of the energy maximum, so the barrier from this end point is underestimated."}, "run_times": ["a first look at one charge, with several r²SCAN relaxations side by side, in our DFT code (81 atoms): 626 s on 16 vCPUs (AMD EPYC).", "a stretch of the search, which is many r²SCAN relaxations and elastic bands, in our DFT code, 3 runs (81 atoms): 2,999 to 6,461 s each on 16 vCPUs (AMD EPYC).", "r²SCAN single point, in our DFT code, 4 runs (81 atoms): 14 to 38 s each on 16 vCPUs (AMD EPYC).", "a stretch of the search, which is many r²SCAN relaxations and elastic bands, in our DFT code (321 atoms): 4,077 s on 32 vCPUs (AMD EPYC).", "r²SCAN single point, at the higher cutoff and on the finer mesh, in our DFT code, 2 runs (321 atoms): 387 to 576 s each on 16 vCPUs (AMD EPYC).", "relaxations in r²SCAN and then in HSE06, in our DFT code (81 atoms): 213 s on 16 vCPUs (AMD EPYC).", "elastic bands in r²SCAN and then in HSE06, with their ends' relaxations, in our DFT code (81 atoms): 1,033 s on 16 vCPUs (AMD EPYC).", "HSE06 single point, in our DFT code (81 atoms): 256 s on 16 vCPUs (AMD EPYC)."]}